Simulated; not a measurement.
{"formula": "Cs3F5", "space_group": "Fdd2", "property": "effective masses", "method": {"name": "r²SCAN without spin–orbit coupling or phonons, as the bare bands' conductivity masses, averaged over each edge's carriers at 300 K", "program": "The DFT code and BoltzTraP2 26.3.1"}, "notes": ["A carrier's mass is the harmonic mean over directions.", "The distance to the next band is the least at one k-point, among the states within 0.1 eV of the edge.", "The masses are averaged over magnetic domains.", "The moments are held in their order, which a real crystal may have lost at 300 K. Another order, even of nearly the same energy, can halve or double a heavy mass.", "Values are capped at 50 mₑ. A heavier mass is only rough, and the interpolation's noise can make it far too light.", "The remaining notes are on the crystal's structure and ground state.", "Where the moments lie on non-metals, the gap in r²SCAN can be far narrower than a hybrid functional's.", "r²SCAN can choose the wrong magnetic order, or give one to a crystal that really has none."], "caution": "Some of these results are doubtful; see the notes after them.", "structure": {"cell": {"a": 5.464, "b": 17.643, "c": 15.182}, "sites": [["Cs", "8a", 0, 0, 0], ["Cs", "16b", 0.03, 0.1639, 0.5203], ["F", "8a", 0, 0, 0.4254], ["F", "16b", 0.0575, 0.1383, 0.1151], ["F", "16b", 0.0427, 0.1888, 0.9108]], "relaxed_in": "r²SCAN", "starting_structure": "a calculated one from the Alexandria database"}, "values": {"electron_mass_mₑ": 43, "electron_masses_by_direction_mₑ": {"along b": 36, "along a": 46, "along c": 49}, "electron_density_of_states_mass_mₑ": 15, "effective_density_of_conduction_states_at_300_K_per_cm3": 1.4e+21, "distance_to_the_next_conduction_band_of_its_spin_eV": 0.0, "hole_mass_mₑ": 27, "hole_masses_by_direction_mₑ": {"along a": 10, "along b": "over 50", "along c": "over 50"}, "hole_density_of_states_mass_mₑ": 15, "effective_density_of_valence_states_at_300_K_per_cm3": 1.5e+21, "distance_to_the_next_valence_band_of_its_spin_eV": 0.0}, "ground_state": {"method": "r²SCAN", "program": "dft", "energy_above_hull_meV_per_atom": 48, "magnetic_order": "antiferromagnetic", "kind_of_order_is_decided_in_this_method": false}, "notes_on_the_results": {"notes": ["Holes: 10.3 mₑ along a, 140 along b and 180 along c, with a harmonic mean of 27.2. Their density-of-states mass, with all bands and valleys, is 15.0 mₑ. At the edge's own wavevector, the next band of its spin lies 0.02 eV lower. Among the states within 0.1 eV of the edge, that vertical distance falls to zero.", "The gap of these bands, 1.09 eV, is well under HSE06's, 2.52, so their edges may be other states than the real ones, or have other shapes.", "The magnetic cell is twice as large as the crystal's primitive cell. That folds the bands, so the next band can be the same one, brought from another wavevector.", "A check of the slopes at some points suggests that the interpolation makes the electrons about 8% too heavy.", "The remaining notes are on the crystal's structure and ground state.", "The magnetic order is undecided, since the lowest states are too close to rank with confidence.", "The gap depends on the order: in r²SCAN and on the same k-points, another state, with a net moment of 2.0 μB per formula unit, has a gap that is 0.17 eV narrower."], "on_the_method": {"known_error": "We have no test on magnets or on bands as narrow as its electrons' and holes', whose masses depend strongly on the functional, and whose real carriers often hop as small polarons."}}, "run_times": {"this_property": ["r²SCAN single point with band energies, 5 runs (32 atoms, 80 k-points, spin-polarised): from 69 s (bands at 25 k-points) to 5.0 min (bands at 320 k-points) on 16 vCPUs (Intel Xeon), summing to 14 min.", "BoltzTraP2, band interpolation and Boltzmann transport (32 atoms, 32 bands, 66 irreducible k-points): 8 s on 4 vCPUs (Intel Xeon).", "Together these used 3.8 vCPU-hours."]}}